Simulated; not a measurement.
{"formula": "WMoS4", "space_group": "P-6m2", "property": "point defect", "of": {"defect": "S vacancy", "site": ["S", "2g", 0, 0, 0.3751]}, "method": {"name": "r²SCAN+rVV10 supercell at one k-point, searched from several starting structures in PBEsol, corrected for its size, and set against HSE06's band edges", "program": "VASP 6.6.1, with our DFT code for the band edges and the permittivity, and pydefect 0.10.1 for the correction", "known_error": "Seven anion vacancies' levels were 0.6 eV from measured ones on average; formation energies were 0.5 eV off for Schottky and Frenkel pairs, nearly all in halides, and a like calculation of neutral oxygen vacancies was 0.8 eV off."}, "caution": "Some of these results are doubtful; see the notes after them.", "values": {"host_band_gap_eV": 1.37, "stable_charges": [0, -1], "transition_levels": [{"charges": "0/-1", "above_valence_band_eV": 0.95, "below_conduction_band_eV": 0.42}], "formation_energy_with_fermi_level_at_valence_band_top_eV": {"0": 1.78, "-1": 2.73, "-2": 4.48}, "formation_energy_with_fermi_level_in_mid_gap_eV": 1.78, "growth_for_these_energies": {"favours_the_defect": "most", "chemical_potentials_from_elements_at_0_K_eV": {"S": -1.38}, "in_equilibrium_with": ["elemental W", "solid MoS₂ from the Materials Project"]}, "opposite_growth": {"chemical_potentials_from_elements_at_0_K_eV": {"S": 0.0}, "in_equilibrium_with": ["elemental S"], "adds_to_formation_energy_eV": 1.37}, "unpaired_electrons": {"0": 0, "-1": 1}, "capture_of_a_carrier": {"charge_before": -1, "captures": "hole", "zero_phonon_line_eV": 0.95, "relaxation_energy_eV": 0.07, "mean_phonon_energy_meV": null, "huang_rhys_factor": null, "classical_barrier_to_nonradiative_capture_eV": null, "emission_peak_if_radiative_eV": 0.88, "emission_width_at_300_K_eV": 0.14}}, "structure": {"cell": {"a": 3.171, "c": 12.464}, "sites": [["W", "1a", 0, 0, 0], ["Mo", "1d", "1/3", "2/3", 0.5], ["S", "2g", 0, 0, 0.3751], ["S", "2h", "1/3", "2/3", 0.1253]], "relaxed_in": "r²SCAN+rVV10", "starting_structure": "a calculated one from the Alexandria database"}, "ground_state": {"method": "r²SCAN+rVV10", "program": "our DFT code", "energy_above_hull_meV_per_atom": 0, "magnetic_order": "none"}, "notes_on_the_results": {"notes": ["Charges from +2 to −2 were calculated, in a supercell of 54 atoms whose images lie 9.5 Å apart. There, at one mean-value k-point, away from Γ, VASP relaxed eleven defect structures with PBEsol, and then, with r²SCAN+rVV10, the best at each charge that the defect held. A relaxation stops, often at its first step in the second functional, once it is predicted to gain under 4 meV more in the first or 8 meV in the second, and that gain is counted. One that runs out of steps may have up to 50 meV left. The size correction (after Kumagai and Oba) uses a static permittivity of 5.6 to 14.1 by axis. Of three sites it is on the one that is lowest at a charge of +2, by 0.00 and 0.28 eV in PBEsol. Its other charges were started only there, and on another site its levels may differ. Of the four sites that S has, only three were calculated.", "Aligned by the mean electrostatic potential, HSE06's valence-band top lies 0.25 eV below r²SCAN+rVV10's, and its conduction-band bottom 0.09 eV above r²SCAN+rVV10's, whose gap is 1.02 eV with the supercell's settings. These values leave out spin–orbit coupling, which narrows the ground state's gap by 0.02 eV. Unless it is said below, a deep level stays put while those edges move, so its depth changes by that edge's shift.", "At a charge of 0, its 3 nearest Mo (at first 2.40 Å away) move by under 0.05 Å on average. At a charge of −1, with one unpaired electron and 56% of the atoms' spin on one Mo, its 3 nearest Mo (at first 2.40 Å away) move by under 0.05 Å on average.", "At a charge of −1 the defect can capture a hole from the valence-band top, which frees 0.95 eV. The atoms then move, by 1.1 amu^½ Å in mass-weighted distance, and give 0.07 eV to phonons, so the emission peaks at 0.88 eV. They relax too little within the cell for the phonons' energy to be told from noise, but by a classical estimate the band is 0.14 eV wide at half its height at 300 K. As it came, that energy is 28 meV, for a Huang–Rhys factor of 2.6, which is only for information. The two states' parabolas cross 2.7 eV up, which is the classical barrier to capture without light. Any error in HSE06's gap passes into these energies. With so little relaxation the barrier can't be told from noise either. In our tests in GaN, this method's emission peaks were 0.15 to 0.9 eV too low.", "The remaining notes are on the crystal's structure and ground state.", "The crystal's relaxation began in space group P3m1 with 6 atoms in the primitive cell, and ended within 0.03 Å of the higher symmetry of space group P-6m2.", "At its size, the gap in r²SCAN+rVV10 is typically 20 to 40% too narrow, by our tests, and can be under half the real one."]}, "run_times": {"this_property": ["Our DFT code, r²SCAN single point, 2 runs (6 atoms): 5 s (98 k-points) and 8 s (432 k-points) on 4 vCPUs (AMD EPYC).", "Our DFT code, r²SCAN single point with band energies, 3 runs (6 atoms, 225 k-points): from 5 s (bands at 17 k-points) to 13 s (bands at 179 k-points) on 4 vCPUs (AMD EPYC), summing to 24 s.", "Our DFT code, HSE06 single point with band energies (6 atoms, 225 k-points, bands at 1 k-point): 37 s on 16 vCPUs (AMD EPYC).", "Our DFT code, HSE06 single point (6 atoms, 225 k-points): 27 s on 16 vCPUs (AMD EPYC).", "Our DFT code, r²SCAN DFPT Γ-point phonons, permittivity and Born charges with their ground state (6 atoms, 225 k-points, 4,704-point non-uniform k-mesh for the field's response in a reduced basis): 7.6 min on 16 vCPUs (AMD EPYC).", "pydefect, finite-size charge corrections, 12 runs: 2 to 4 s each on 4 vCPUs, summing to 34 s.", "Its runs, timed or not, include those on the perfect crystal, and any on an element, but not those behind its hull of competing phases."]}}